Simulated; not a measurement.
{"formula": "Ca3PtSn3", "space_group": "C2/m", "property": "electric field gradients and quadrupole couplings", "method": {"name": "r²SCAN", "program": "dft", "known_error": "These runs use's own PAW data, which differ from the ground state's."}, "notes": ["The gradients are for atoms at rest. Vzz is the tensor's principal value of largest size. A coupling is the size of eQVzz/h, for the isotope's tabulated quadrupole moment Q (Stone, IAEA, INDC(NDS)-0833, 2021). A site's number counts its element's sites in the structure's order.", "Spin–orbit coupling is left out, which can move the gradients at and beside Pt and Sn. In our tests it moved some heavy elements' by next to nothing, and Bi's in Bi₂Se₃ by over half.", "We haven't compared a gradient at Pt with measurement, so the known error doesn't cover it."], "caution": "Some of these results are doubtful; see the notes after them.", "values": {"sites": {"Ca1": {"Vzz_1e21_V_per_m2": -1.21, "asymmetry": 0.36, "isotope": "43Ca", "quadrupole_coupling_size_MHz": 1.2, "highest_NQR_line_MHz": 0.253}, "Ca2": {"Vzz_1e21_V_per_m2": 0.67, "asymmetry": 0.28, "isotope": "43Ca", "quadrupole_coupling_size_MHz": 0.66, "highest_NQR_line_MHz": 0.14}, "Ca3": {"Vzz_1e21_V_per_m2": -0.69, "asymmetry": 0.21, "isotope": "43Ca", "quadrupole_coupling_size_MHz": 0.683, "highest_NQR_line_MHz": 0.146}, "Pt": {"Vzz_1e21_V_per_m2": 18.8, "asymmetry": 0.13, "Vzz_axis": "towards a neighbouring Sn"}, "Sn1": {"Vzz_1e21_V_per_m2": 15.9, "asymmetry": 0.77}, "Sn2": {"Vzz_1e21_V_per_m2": 14.8, "asymmetry": 0.87}, "Sn3": {"Vzz_1e21_V_per_m2": 17.3, "asymmetry": 0.14}}}, "structure": {"cell": {"a": 11.208, "b": 4.667, "c": 15.228, "beta": 109.36}, "sites": [["Ca", "4i", 0.0285, 0, 0.3842], ["Ca", "4i", 0.097, 0, 0.9197], ["Ca", "4i", 0.2399, 0, 0.2378], ["Pt", "4i", 0.2533, 0, 0.61], ["Sn", "4i", 0.3524, 0, 0.4621], ["Sn", "4i", 0.3825, 0, 0.9222], ["Sn", "4i", 0.4681, 0, 0.7614]], "relaxed_in": "r²SCAN", "starting_structure": "a calculated one from the Alexandria database"}, "ground_state": {"method": "r²SCAN", "program": "dft", "energy_above_hull_meV_per_atom": 0, "magnetic_order": "none"}, "notes_on_the_results": {"notes": ["By Löwdin's projections in the DFT code, Pt's d orbitals hold 9.11 electrons, and dxy + dx²−y² − (dxz + dyz)/2 − dz² is −0.03, with z along the axis of Vzz. These counts move charge from anions to cations, so they compare only between sites with like neighbours, and to about 0.03 electron. A positive imbalance makes Vzz more positive, but uneven p orbitals, which aren't counted, often outweigh it.", "The gradient at Pt is what is left of large parts that cancel.", "At Ca1, Ca2, Ca3, Sn1, Sn2 and Sn3, a coarser mesh of k-points may change the gradient by up to a quarter, or by 0.04 × 10²¹ V/m² where it is small.", "Where the asymmetry is near 1, Vzz's sign and axis say little."]}, "run_times": {"this_property": ["r²SCAN single point with electric field gradients (14 atoms, 540 k-points): 49 s on 16 vCPUs (Intel Xeon).", "r²SCAN single point with electric field gradients on a coarser k-mesh as a check (14 atoms, 288 k-points): 3.9 min on 4 vCPUs (Intel Xeon).", "r²SCAN single point (14 atoms, 288 k-points): 27 s on 16 vCPUs (AMD EPYC).", "Together these used 36 vCPU-minutes."]}}